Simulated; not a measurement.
{"fragment": "SiHCl2", "formula": "SiHCl2", "covered_by": "CO*, 12 in the cell, or 9.6 a nm²", "face": "tetragonal WSi₂(112)", "about": "Part of a network of reactions for the thermal atomic layer deposition of WSi2 on itself. The slab was cut from the crystal at rev-vdW-DF2's lattice (a = 3.226, c = 7.858 Å), and is 8.4 Å thick, with its lowest 57% of atoms held and Si outermost. In rev-vdW-DF2 it had the lowest surface energy of 19 endings of 9 low-index faces that aren't polar, each in its smallest cell, at chemical potentials midway between those of the film's equilibria with its two neighbouring solids. In rev-vdW-DF2's tests of this slab with Cl, CO and an adatom, a finer k-mesh than the energies' moved an energy of adsorption by up to 0.005 eV (0.3%), a wider cell (where the site was the same) by 0.04 eV (2.4%), and more held layers by 0.09 eV (5.5%), where the percentages are of those energies' mean size. Its outer atoms shift off their symmetric places, in patterns that lie within 0.02 eV a cell of one another. The film is taken to be this form of the crystal, though it may grow in another, or be amorphous.", "method": "Plane-wave PAW DFT in our DFT code. rev-vdW-DF2 made the structures and vibrations, from starts that learned potentials proposed, and r²SCAN+rVV10, optB88-vdW and RPBE are single points on those structures. optB88-vdW is close kin to rev-vdW-DF2, so their agreement shows little. RPBE has no dispersion, so it binds large fragments too weakly, to the slab and to each other. A star marks what is adsorbed. Energies are electronic, with no zero-point energy unless they say so. PET-MAD ran with D3 dispersion. The slab is W24Si60, with its lowest 48 atoms held, in a cell of 1.24 nm² by 25 Å, with a dipole correction. Its k-mesh is 2×2 shifted for structures and 3×3 for energies, which are extrapolated from a Gaussian smearing of 0.2 eV. Each energy had a search for lower electronic states. rev-vdW-DF2's also tested for a magnet, and the other methods have spin only where it found one. In a bond or a structure the slab's atoms are marked (s) and the layer's (l), and z is from the slab's highest atom under the layer alone. Atoms count as bonded within 1.22 times the sum of their covalent radii plus 0.1 Å, and hollows of different stacking aren't told apart. Wavenumbers are with the slab held still, so by the reduced mass the stretch of a bond to one of its atoms is too low, by up to about half where that atom is much the lighter. The layer is held still too, so the stretch of a heavy atom's bond to one of its light atoms can be several times too low. The layer's copies are spectators, and whatever the equation names is added to them. Every structure has that same count, which stay whole on the slab but are arranged anew, and its energy is taken against the layer alone, as its own search arranged it, which needn't be the lowest way. What is added can squeeze the spectators into the rest of a small cell, which can cost more than on a wide face at this coverage. Only a metal atom that is added, bare or in a complex, may bond to spectators, and not if one of its ligands is their like. Any other bond to one counts as another species, and so as another step. Whether such a layer would form, or last at a process's temperature, isn't tested here.", "the_layer_alone_in_rev-vdW-DF2": {"copies_by_their_bonds": {"C to 2 Si": 5, "C to 1 W": 3, "C to 1 Si and 1 W": 3, "C to 1 Si": 1}, "it_rebuilds_the_face": "It moves atoms of the slab by up to about 1.7 Å."}, "known_errors": ["Against 9 binding energies of H, O and small molecules on Ru, Rh and Ir, derived from measurements, the mean absolute error was 0.33 eV (29% of the mean size) in rev-vdW-DF2, 0.49 (43%) in r²SCAN+rVV10, 0.33 (29%) in optB88-vdW and 0.29 (25%) in RPBE. In rev-vdW-DF2, all of them were too strong. RPBE's error is mostly that of NH₃ and two alkanes, which it binds too weakly or not at all. In rev-vdW-DF2, 7 differences between them of over 0.2 eV (0.61 on average) were 25% off, and 100% had the right sign. So rev-vdW-DF2 missed our pass mark (0.2 eV and 25%, with differences under 50% off and 85% right in sign). Trends between faces are barely tested. No measured case had a halogen, a precursor or a large ligand, or was on Mo or a compound.", "That check is of clean faces. Among spectators only two values were checked, water's binding among O on Ru and CO's barrier to burning among O on Rh (with 0.44 of a layer, against the measured 0.5), and the mean absolute error was 0.18 eV (20% of the mean size) in rev-vdW-DF2, 0.33 (37%) in r²SCAN+rVV10, 0.18 (21%) in optB88-vdW and 0.27 (30%) in RPBE. These are too few for a pass.", "A lower arrangement may exist. A fragment that is no step's reactant has seldom had such a start.", "Of 161 random states and tops on covered faces, a search twice as long from another seed found one lower by over 0.1 eV for 29 (18%), by 1.12 eV at most, and only a higher one for 25. It found one for 1 of the 2 that had none.", "In 14 random cases with no spin in the narrower cells, VASP's r²SCAN+rVV10 gave the saddles' heights over their two ends within 0.008 eV of this program's on average (1.0% of their mean size), and 0.04 eV at worst."], "search": "The learned potential PET-MAD relaxed 124 starts, and then 160 changes to the lowest. Some were set aside, as two spectators came within bonding distance (35 starts); it bonded to a spectator (33 starts); one of the slab's atoms left its site (14 starts); a spectator rose out of contact with the slab (1 start). Another learned potential relaxed the lowest again. DFT relaxed 3 of the proposed structures.", "reaction": "2 HCl(g) + SiH4(g) → SiHCl2* + 2.5 H2(g)", "its_energy_eV": {"covered": {"r²SCAN+rVV10": -2.97, "optB88-vdW": -2.88, "RPBE": -1.58, "signs": "agree"}}, "in_rev-vdW-DF2": {"bonded": "Si to 1 Si", "bonds_to_the_slab_Å": {"Si2–Si(s)": [2.37]}, "own_bonds_Å": {"Cl1–Si2": 2.06, "Si2–H3": 1.48, "Si2–Cl4": 2.08}, "bader_charge_e": 0.09, "bader_charges_e": {"Cl1": -0.71, "Si2": 2.1, "H3": -0.59, "Cl4": -0.71}, "work_function_eV": {"the_layer_alone": 5.66, "with_it": 5.72}, "wavenumbers_cm-1": "45 73 80 103 116 186 313 477 532 706 767 2229", "to_the_nearest_spectators_Å": ["Si2–O(l) 2.88", "Si2–O(l) 3.22", "Cl4–O(l) 3.25"], "structure_Å": "Cl1 0.00 0.00 2.81; Si2 -2.04 -0.21 2.60; H3 -2.50 -1.40 3.35; Cl4 -2.97 1.43 3.49; Si(s) -2.55 0.13 0.32; O(l) -1.02 -2.66 1.49; O(l) -3.80 -2.66 1.45; O(l) -2.63 4.52 2.53"}, "notes": ["So that value says nothing of the layer's effect, and isn't given."], "doubts": ["Some of these results are doubtful; see the notes after them."], "notes_on_the_results": {"doubts": ["SiHCl2*, with the layer, moves an atom of the slab by about 2.06 Å, so it doesn't simply lie on the face as that was cut.", "The layer itself may not last. In rev-vdW-DF2 a structure of it in which one of the slab's atoms left its site lay 1.03 eV lower, and was set aside."]}, "run_times": ["a search for a fragment's layers with the learned potential PET-MAD (140 atoms): 8,206 s on 16 vCPUs (AMD EPYC).", "anneals by molecular dynamics, and relaxations with a learned potential, and not DFT (108 atoms): 87 s on one shared H100.", "relaxations with a learned potential, and not DFT, 2 runs (108 to 112 atoms): 1 to 2 s each on one shared H100.", "rev-vdW-DF2 relaxation of a slab in our DFT code, 8 runs (108 to 112 atoms): 181 to 540 s each on 16 vCPUs (AMD EPYC, Intel Xeon).", "rev-vdW-DF2 single point on a slab in our DFT code, with a search for lower electronic states, 5 runs (108 to 112 atoms): 22 to 566 s each on 16 vCPUs (AMD EPYC, Intel Xeon).", "a search for a fragment's poses with the learned potential PET-MAD (88 atoms): 432 s on 16 vCPUs (AMD EPYC).", "a search for a fragment's poses among spectators with the learned potential PET-MAD (112 atoms): 1,889 s on 16 vCPUs (Intel Xeon).", "r²SCAN+rVV10 single point on a slab in our DFT code, with a search for lower electronic states, 3 runs (108 to 112 atoms): 112 to 178 s each on 16 vCPUs (AMD EPYC, Intel Xeon).", "optB88-vdW single point on a slab in our DFT code, with a search for lower electronic states, 3 runs (108 to 112 atoms): 48 to 211 s each on 16 vCPUs (AMD EPYC, Intel Xeon).", "RPBE single point on a slab in our DFT code, with a search for lower electronic states, 3 runs (108 to 112 atoms): 26 to 84 s each on 16 vCPUs (AMD EPYC, Intel Xeon).", "rev-vdW-DF2 force constants of an adsorbate by finite differences in our DFT code (112 atoms): 308 s on 16 vCPUs (AMD EPYC)."]}